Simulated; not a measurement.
{"film": "amorphous In–Ga oxide (In:Ga = 1:1)", "defect": "an oxygen vacancy", "method": "Plane-wave PAW DFT in VASP 6.6.1, with the potentials In_d, Ga_d_GW, Zn, O and H, at 450 eV, in a periodic amorphous cell of about 72 metal atoms, made self-consistent at the one k-point (¼, ¼, ¼). Each run begins with a rough one in PBEsol, which in a charged cell gives a BRMIX warning, as it starts from neutral atoms. Every run is a single point at a structure that r²SCAN relaxed in our DFT code, in a cell that a learned potential had quenched. A defect's structure is a minimum from a search about one site. It needn't be the lowest there, nor its charge the stable one. The cell has one defect for about 100 O, and a uniform background cancels any charge. Its O are matched to the perfect film's by the least movement, which also names any vacant site, and a distance from the defect is from the nearest of that site and its H. r²SCAN and LAK are meta-GGAs, and HSE06 is a screened hybrid. A quadrupole coupling, as NMR sees it, is C_Q = eQV_zz/h, where V_zz is the largest principal value in size of the electric field gradient at the nucleus, with the atoms at rest and no spin. η is that tensor's asymmetry, from 0 to 1, and near 1 the sign of C_Q means little. Q is 2.85783 for ²H, −25.58 for ¹⁷O, 772 for ¹¹⁵In, 107 for ⁷¹Ga and 122 for ⁶⁷Zn, in mb (Pyykkö, Mol. Phys. 116, 1328, 2018), the last good to 8%. The cores are frozen, so their polarisation is left out. The atoms described are any H, any hydroxyl's O, the nearest metal to any H on metal and, where electrons are trapped, the nearby metal or pair of metals whose spheres gain most s electrons in r²SCAN. Beside an H, those must also match the metals that hold the electrons in our DFT code. If that leaves no O or no metal, the most changed one is added, which is that within 4 Å whose 1s level the defect moves most, up or down. In, Ga and Zn count as bonded to O within 2.65, 2.35 and 2.5 Å, and to H within 2.45, 2.2 and 2.25, and H to O within 1.3.", "film's_making": "The film is modelled by 8 cubic, periodic and stoichiometric cells of 180 atoms, with no surface and no hydrogen of their own. A learned potential cooled each from a melt, at 10 K/ps from 1,900 to 700 K, at no pressure. r²SCAN relaxed the cells to zero pressure, though a cube keeps a shear stress of about 1 GPa, and aged them: it put a vacancy (neutral, and +2) or a proton at each O, or a hydride beside each metal atom, relaxed, undid that and relaxed again, and kept any form that was over 0.04 eV lower with no O–O or metal–metal bond. A wider search can still find lower ones. A sputtered or ALD film isn't made so, and its structure may differ.", "known_errors": "Against PySCF's r²SCAN with all electrons in 11 small molecules, the gradients at In, Ga and Zn were on average 10 to 12% too small with the usual potentials, and 2 to 4% with semicore ones, which free the next s and p shells. With either they were about 4% too small at O, and 3% too large at H. In four cells of amorphous InGaZnO₄, semicore potentials raised In's by 10%, Ga's by 9% and Zn's by 4%. No value here is corrected for that. In five defects' cells with the usual potentials, a cutoff of 600 eV or four k-points moved an element's in r²SCAN by under 1% on average. No larger cell was tried, and no second code has repeated a film.", "lab_check": "Against seven measured couplings of Zn, Ga and O in crystalline oxides and hydroxides, r²SCAN's median miss was 20%, which misses our bar of 15%, LAK's 20% and HSE06's 18%. r²SCAN's were 20 to 26% too small at three Ga, 43% at the one Zn, and up to 17% too large at three O. With semicore potentials, which we tried afterwards, its median miss was 18%. We found none at In or H, or in a film.", "series": "Quadrupole couplings: oxygen vacancies in amorphous In–Ga oxide (In:Ga = 1:1)", "cell": {"name": "cell 3, site 111", "atoms_with_no_defect": "In36 Ga36 O108", "side_Å": 13.2, "film's_density_g/cm³": 6.02}, "charge": "+2", "metals_about_the_vacant_site_in_the_perfect_film": "InGa2", "atoms_within_4_Å_of_the_defect_or_described_below,_by_their_numbers_in_this_cell,_xyz_in_Å": "the vacant site: 0.00 0.00 0.00; O 131: 0.99 -0.92 -1.06; Ga 66: -0.15 -1.86 0.05; O 165: -0.87 -1.00 1.52; In 13: -1.34 0.93 1.83; Ga 54: 0.63 0.03 -2.58; O 113: -2.82 0.70 0.27; O 167: 1.58 1.53 -2.09; O 152: -1.34 2.80 0.51; O 79: -1.48 -2.65 -0.90; O 83: 0.89 -2.78 1.25; O 94: 0.39 1.94 2.50; In 10: 0.70 3.27 0.72; O 164: 2.58 2.16 0.67; Ga 44: 3.08 1.36 -0.94; O 173: -0.93 0.11 -3.43; Ga 59: 0.05 -2.28 2.81; In 31: 2.73 -2.00 -1.63; Ga 52: -2.92 2.39 -0.49", "about_this_form": ["The film doesn't go back once this defect is undone, so its changes include a lasting rearrangement."], "nuclei": [{"nucleus": "¹⁷O of atom 94", "is": "the most changed O within 4 Å", "neighbours_(and_how_many_O_each_metal_has)": "In at 2.09 Å (6 O), In at 2.11 Å (6 O), In at 2.24 Å (5 O), In at 2.26 Å (6 O)", "from_the_defect_Å": 3.19, "in_the_perfect_film": "In at 2.03 Å (6 O), In at 2.07 Å (6 O), In at 2.14 Å (6 O)", "moved_from_there_Å": 0.65, "in_the_perfect_film_in_r²SCAN": {"C_Q_MHz": 4.32, "η": 0.57}, "C_Q_MHz": {"r²SCAN": 2.96, "LAK": 2.67, "HSE06": 3.17}, "η": {"r²SCAN": 0.94, "LAK": 0.94, "HSE06": 0.93}}, {"nucleus": "¹¹⁵In of atom 13", "is": "the most changed metal within 4 Å", "neighbours": "O at 2.01, 2.11, 2.14, 2.16, 2.29 and 2.45 Å; nearest metal Ga at 3.10 Å", "from_the_defect_Å": 2.45, "in_the_perfect_film": "O at 2.07, 2.09, 2.18, 2.18, 2.21 and 2.22 Å; nearest metal Ga at 2.97 Å", "moved_from_there_Å": 0.32, "in_the_perfect_film_in_r²SCAN": {"C_Q_MHz": 161, "η": 0.68}, "C_Q_MHz": {"r²SCAN": 288, "LAK": 287, "HSE06": -302}, "η": {"r²SCAN": 0.99, "LAK": 0.98, "HSE06": 0.99}}], "other_atoms_within_4_Å": {"columns": "the atom (and its neighbours), its distance from the defect in Å, C_Q in MHz in the perfect film in r²SCAN, the same here in r²SCAN, LAK and HSE06, and η here in r²SCAN", "rows": ["O 131 (InGa2) 1.72 6.33 5.30 4.95 5.49 0.47", "Ga 66 (4 O) 1.87 29.9 16.0 16.0 16.6 0.86", "O 165 (InGa2, was InGa3) 2.02 -2.74 4.09 3.78 4.28 0.56", "Ga 54 (4 O) 2.65 18.7 -23.8 -23.8 -24.8 0.89", "O 113 (InGa2) 2.92 4.61 4.29 3.87 4.58 0.23", "O 167 (InGa2, was In2Ga) 3.04 5.58 3.53 3.19 3.73 0.93", "O 152 (In3Ga) 3.15 2.98 3.01 2.91 -3.06 0.97", "O 79 (InGa2) 3.16 5.16 4.25 3.94 4.45 0.65", "O 83 (InGa2) 3.17 5.14 4.80 4.35 5.06 0.68", "In 10 (5 O) 3.42 318 338 331 356 0.36", "O 164 (In3Ga) 3.43 -1.98 3.11 2.88 3.26 0.19", "Ga 44 (4 O) 3.50 -14.5 -12.0 12.1 -12.6 0.99", "O 173 (In2Ga) 3.55 4.84 5.34 4.95 5.55 0.71", "Ga 59 (5 O) 3.62 15.7 -12.4 -12.5 -12.9 0.96", "In 31 (5 O) 3.76 -311 -190 -188 -201 0.90", "Ga 52 (4 O) 3.81 23.4 22.6 22.7 23.6 0.84"]}, "run_times": ["r²SCAN ground state, with core levels and field gradients, in VASP, 2 runs (179 to 180 atoms): 501 to 673 s each on 16 vCPUs (AMD EPYC, Intel Xeon).", "LAK ground state, with core levels and field gradients, in VASP (179 atoms): 887 s on 16 vCPUs (AMD EPYC).", "HSE06 ground state, with core levels and field gradients, in VASP (179 atoms): 4,179 s on 16 vCPUs (AMD EPYC)."]}